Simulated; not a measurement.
{"formula": "AgP2", "space_group": "P2_1/c", "property": "elastic stiffness", "method": {"name": "r²SCAN, from the stresses under strains of about 1% with the atoms relaxed, at 0 K", "program": "dft", "known_error": "In our tests of r²SCAN on semiconductors and insulators without moments, the bulk modulus was typically 6% from the measured one (167 crystals), and the shear modulus 4%, mostly too high (57)."}, "notes": ["The constants are the independent ones, in Voigt's notation, with x along a and y in the plane of a and b.", "The first three moduli are a polycrystal's, as Hill's means of Reuss's and Voigt's bounds, and they give the sound speeds and the Debye temperature. The hydrostatic bulk modulus is a single crystal's, in the limit of zero pressure. The minimum conductivity is Cahill's estimate of what vibrations alone would carry in the same solid fully disordered, at high temperature, and isn't the crystal's.", "An elastically stable crystal can still have unstable vibrations."], "caution": "Some of these results are doubtful; see the notes after them.", "structure": {"cell": {"a": 6.212, "b": 5.083, "c": 7.842, "beta": 113.36}, "sites": [["Ag", "4e", 0.142, 0.0494, 0.4016], ["P", "4e", 0.276, 0.7298, 0.6998], ["P", "4e", 0.4114, 0.0942, 0.0843]], "relaxed_in": "r²SCAN", "starting_structure": "a measured one from the Crystallography Open Database"}, "values": {"bulk_modulus_GPa": 72.3, "shear_modulus_GPa": 29.5, "young_modulus_GPa": 77.8, "poisson_ratio": 0.32, "elastically_stable": true, "elastic_constants_GPa": {"C11": 116, "C12": 53.8, "C13": 60.2, "C22": 111, "C23": 48.6, "C33": 106, "C44": 41.4, "C55": 48.2, "C66": 25.2, "C15": 4.4, "C25": -4.8, "C35": -20.1, "C46": -19.8}, "density_g_per_cm3": 4.96, "hydrostatic_bulk_modulus_GPa": 71.4, "bulk_modulus_bounds_GPa": [71.4, 73.2], "shear_modulus_bounds_GPa": [24.6, 34.4], "universal_anisotropy_index": 2.0, "bulk_over_shear_modulus": 2.45, "young_moduli_along_x_y_z_GPa": [69.4, 80.6, 61.1], "linear_compressibilities_along_x_y_z_per_TPa": [3.18, 5.03, 5.8], "longitudinal_sound_speed_km_per_s": 4.74, "transverse_sound_speed_km_per_s": 2.44, "mean_sound_speed_km_per_s": 2.73, "debye_temperature_K": 305, "minimum_lattice_thermal_conductivity_W_per_m_K": 0.75}, "measured": ["Measured: density 5.01 g/cm³."], "ground_state": {"method": "r²SCAN", "program": "dft", "energy_above_hull_meV_per_atom": 0, "magnetic_order": "none"}, "notes_on_the_results": {"notes": ["The crystal is so anisotropic that its polycrystal's shear modulus, and what follows from that, is only a rough guide.", "The remaining notes are on the crystal's structure and ground state.", "At its size, the gap in r²SCAN is typically 20 to 40% too narrow, by our tests, and can be under half the real one."]}, "run_times": {"this_property": ["r²SCAN relaxation in a fixed cell for the elastic constants, 9 runs (12 atoms, 216 k-points): from 10 s (2 steps) to 32 s (5 steps) on 16 vCPUs, summing to 3.5 min.", "r²SCAN single point for the elastic constants (12 atoms, 216 k-points): 8 s on 16 vCPUs (AMD EPYC).", "Together these used 59 vCPU-minutes."]}}